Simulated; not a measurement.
{"formula": "C6H6AgN3O4", "space_group": "P2_1/c", "property": "orbital make-up of the electronic states", "method": {"name": "r²SCAN+rVV10, with Löwdin's projections of the states", "program": "our DFT code", "known_error": "In our tests on 61 crystals, our DFT code and VASP agreed within 0.05 eV on a centre and 1 point on a share nine times in ten, but another choice of orbitals often changes a share by 10 to 60% of itself, and typically moves a centre by 0.1 eV, or by 0.3 for an early metal's d and 0.7 for a metal's p."}, "notes": ["Our DFT code projects the states on free atoms' orbitals, made orthogonal by Löwdin's method, and our own script averages over energy, so counts and shares are approximate.", "A shell's centre is the mean energy of the middle 80% of its filled states, over all its element's atoms, and its marks are the means around their 10% and 90% points. Its count includes its share of the bonds, so a formally empty shell has one too.", "Energies are from the valence-band top, and states are counted down to −12 eV. A shell may have gaps between its marks, so its centre is a mean and needn't be a level. Weight in a distant band can pull a mark far out, and the centre too.", "The shares of the highest filled and the lowest empty state are means over any states that are degenerate with them. Those within 0.3 eV can differ, since a flatter band nearby can outweigh that state.", "The rest of the states lies in shells that aren't named, such as most elements' outer s, or in no orbital, as between the atoms. Most metals' empty p shells aren't projected on, so their neighbours' counts and shares take in part of that weight.", "The remaining notes are on the crystal's structure and ground state.", "r²SCAN+rVV10 puts Cu's and Ag's filled d levels too high, so such a compound's gap is typically 0.6 to 1.1 eV too narrow, and can close."], "caution": "Some of these results are doubtful; see the notes after them.", "values": {"filled_shells": {"Ag 4d": {"electrons_per_atom": 9.8, "centre_eV": -1.65, "lower_mark_eV": -3.6, "upper_mark_eV": -0.5}, "C 2p": {"electrons_per_atom": 2.3, "centre_eV": -6.13, "lower_mark_eV": -10.0, "upper_mark_eV": -2.4}, "O 2p": {"electrons_per_atom": 4.7, "centre_eV": -3.92, "lower_mark_eV": -8.1, "upper_mark_eV": -1.1}, "N 2p": {"electrons_per_atom": 3.4, "centre_eV": -5.7, "lower_mark_eV": -11.1, "upper_mark_eV": -2.0}, "H 1s": {"electrons_per_atom": 0.6, "centre_eV": -6.66, "lower_mark_eV": -10.6, "upper_mark_eV": -3.9}}, "shares_within_0.3_eV_of_the_valence_band_top_percent": {"Ag 4d": 55, "O 2p": 18, "N 2p": 14, "C 2p": 3, "the rest": 10}, "shares_within_0.3_eV_of_the_conduction_band_bottom_percent": {"C 2p": 45, "N 2p": 40, "O 2p": 3, "H 1s": 1, "the rest": 11}, "shares_of_the_highest_filled_state_percent": {"Ag 4d": 54, "N 2p": 17, "O 2p": 15, "C 2p": 2, "the rest": 10}, "shares_of_the_lowest_empty_state_percent": {"C 2p": 44, "N 2p": 37, "O 2p": 4, "H 1s": 1, "the rest": 14}}, "structure": {"cell": {"a": 7.853, "b": 7.974, "c": 12.518, "beta": 93.63}, "sites": [["Ag", "4e", 0.0444, 0.2291, 0.0348], ["C", "4e", 0.0774, 0.1684, 0.2927], ["C", "4e", 0.1782, 0.6595, 0.2723], ["C", "4e", 0.3252, 0.6499, 0.0994], ["C", "4e", 0.3699, 0.5366, 0.5922], ["C", "4e", 0.4141, 0.0211, 0.6165], ["C", "4e", 0.4478, 0.7053, 0.6181], ["O", "4e", 0.2452, 0.5182, 0.5283], ["O", "4e", 0.3104, 0.1434, 0.6275], ["O", "4e", 0.4297, 0.531, 0.883], ["O", "4e", 0.4498, 0.0854, 0.1427], ["N", "4e", 0.016, 0.6677, 0.1231], ["N", "4e", 0.018, 0.6636, 0.301], ["N", "4e", 0.1796, 0.6629, 0.166], ["H", "4e", 0.2151, 0.1689, 0.3002], ["H", "4e", 0.2918, 0.6523, 0.3253], ["H", "4e", 0.2711, 0.6507, 0.0167], ["H", "4e", 0.3883, 0.2081, 0.1308], ["H", "4e", 0.446, 0.2237, 0.9333], ["H", "4e", 0.5025, 0.7038, 0.7003]], "relaxed_in": "r²SCAN+rVV10", "starting_structure": "a measured one from the Crystallography Open Database"}, "ground_state": {"method": "r²SCAN+rVV10", "program": "our DFT code", "energy_above_hull_meV_per_atom": 221, "magnetic_order": "none"}, "notes_on_the_results": {"notes": ["What a shell has below the lowest energy that is counted, as in the 2s bands of N, O and F, is left out, so its count can be short. That limit may run through a band here, so the marks and centres of C 2p, N 2p and H 1s may depend on it."]}, "run_times": {"this_property": ["Our DFT code, r²SCAN+rVV10 single point with density of states (80 atoms, 48 k-points, 245-point k-mesh for the density of states): 1.8 min on 16 vCPUs (AMD EPYC)."]}}